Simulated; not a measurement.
{"formula": "Ag4SiO4", "space_group": "P4_2/n", "property": "refractive index and optical absorption", "method": {"name": "r²SCAN by independent particles, moved to HSE06's gap, without excitons, local fields, phonons or spin–orbit coupling", "program": "dft", "known_error": "In our tests on 54 crystals with direct gaps over 1.2 eV, it missed the refractive index measured below the gap by 3% on average, while Abbe numbers were about a quarter too high, and absorption near the edge was often only half the measured."}, "notes": ["The onsets share the error of HSE06's gap. In our tests on 80 compounds of Cu or Ag, HSE06 missed the measured gap by 0.35 eV on average, and was usually too narrow.", "The remaining notes are on the crystal's structure and ground state.", "r²SCAN puts Cu's and Ag's filled d levels too high, so such a compound's gap is typically 0.8 to 1.5 eV too narrow, and can close."], "caution": "Some of these results are doubtful; see the notes after them.", "structure": {"origin_choice": 2, "cell": {"a": 7.413, "c": 4.761}, "sites": [["Ag", "8g", 0.0733, 0.6389, 0.2081], ["Si", "2a", 0.25, 0.25, 0.25], ["O", "8g", 0.0793, 0.1872, 0.0549]], "relaxed_in": "r²SCAN", "starting_structure": "a measured one from the Crystallography Open Database"}, "values": {"refractive_index_at_long_wavelengths": 2.22, "electronic_permittivity": 4.91, "refractive_index_at_589_nm": 2.38, "refractive_index_at_589_nm_by_polarisation": {"across c": 2.39, "along c": 2.36}, "birefringence_at_long_wavelengths": 0.009, "birefringence_at_589_nm": 0.033, "abbe_number": null, "onset_of_direct_absorption_at_1_per_μm_eV": 2.42, "onset_above_band_gap_eV": 0.57, "onset_of_direct_absorption_at_10_per_μm_eV": 3.13, "direct_absorption_at_589_nm_per_μm": 0, "efficiency_of_an_ideal_solar_cell_0.5_μm_thick_by_direct_absorption_percent": 9.8}, "ground_state": {"method": "r²SCAN", "program": "dft", "energy_above_hull_meV_per_atom": 0, "magnetic_order": "none"}, "notes_on_the_results": {"notes": ["Every transition is moved up by 0.94 eV, which makes the least direct gap 2.41 eV, as in HSE06. The band gap in HSE06 is 1.85 eV, and without phonons nothing is absorbed between the two.", "The transition across r²SCAN's least direct gap, at Γ, is weak: its Kane energy 2|p|²/m is 0.16 eV, as a mean over polarisations (0.24 across c and 0.00 along c). That is summed over the 3 transitions within about 0.03 eV of the lowest. The first transition at that point whose mean Kane energy is 1 eV or more lies 1.34 eV higher.", "The polarisations' onsets lie close together: their spread, from where one reaches 1 per μm to where all do, is 0.05 eV.", "Up to 9 eV, the mean ε₂, smoothed, has peaks of 2.7 at 3.3 eV, 4.2 at 4.4 eV and 4.7 at 5.7 eV.", "The mean index rises by 0.1851 from 656 to 486 nm, for an Abbe number of 7.5, which doesn't count, since the crystal absorbs at or near those wavelengths.", "Sunlight (AM1.5G) offers 18.2 mA/cm² above the band gap of 1.85 eV, of which a film 500 nm thick on a mirror, with no reflection at its front, absorbs 7.0. With only the radiative loss of a perfect absorber with that gap, a film's efficiency would be 9.8%. That counts only direct absorption. With so indirect a gap a real film also absorbs with a phonon's help, as silicon does, and could be far more efficient."]}, "run_times": {"this_property": ["HSE06 single point with band energies (18 atoms, 54 k-points, bands at 2 k-points): 2.0 min on 16 vCPUs (Intel Xeon).", "r²SCAN single point with independent-particle optics, 2 runs (18 atoms, 128 k-points): 14 s (1 k-point for the optics, 24 empty bands) and 7.0 min (56 empty bands) on 4 vCPUs (AMD EPYC).", "Together these used 61 vCPU-minutes."]}}